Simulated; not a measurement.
{"formula": "Na3PO4·3H2O", "space_group": "R3", "property": "band gap", "method": {"name": "HSE06, without phonons or spin–orbit coupling, but for the values that name the coupling", "program": "dft"}, "notes": ["Coordinates of k are in the reciprocal axes of the conventional cell."], "structure": {"cell": {"a": 8.316, "c": 7.569}, "sites": [["Na", "9b", 0.0162, 0.2291, 0], ["H", "9b", 0.0266, 0.6835, 0.1998], ["H", "9b", 0.0356, 0.8404, 0.3175], ["P", "3a", 0, 0, 0.5999], ["O", "3a", 0, 0, 0.8024], ["O", "9b", 0.0783, 0.1999, 0.5248], ["O", "9b", 0.1249, 0.6846, 0.8716]], "relaxed_in": "r²SCAN", "starting_structure": "a guess, made by putting other elements into another crystal's structure, and relaxing or resizing it with learned potentials"}, "values": {"band_gap_eV": 6.59, "gap_type": "indirect", "valence_top_at": "zone-boundary point k = (0.5, 0.5, 0)", "conduction_bottom_at": "Γ", "least_direct_gap_eV": 6.78, "least_direct_gap_at": "Γ", "band_gap_with_spin_orbit_eV": 6.59}, "ground_state": {"method": "r²SCAN", "program": "dft", "energy_above_hull_meV_per_atom": 0, "band_gap_eV": 5.46, "magnetic_order": "none"}, "notes_on_the_results": {"notes": ["Spin–orbit coupling doesn't change the gap in r²SCAN on this structure, and so is taken not to change HSE06's."], "on_the_method": {"known_error": "In our tests on 19 crystals other than halides to which it gave over 6 eV, HSE06 missed the measured gap, mostly an edge of absorption, by 0.65 eV on average, and was usually too narrow."}}, "run_times": {"this_property": ["HSE06 single point with band energies (17 atoms, 54 k-points, bands at 2 k-points): 11 s on 16 vCPUs (Intel Xeon).", "r²SCAN+SOC single point with band energies (17 atoms, 81 k-points, with a search for the band edges over many further k-points): 20 s on 16 vCPUs (Intel Xeon).", "Together these used 8.3 vCPU-minutes.", "Of these, the runs added for a study of the band edges with spin–orbit coupling (methods run: r²SCAN+SOC) used 5.3 vCPU-minutes.", "A calculation may also rest on runs that weren't added for it."]}}